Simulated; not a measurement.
{"formula": "Rb2KAgF6", "space_group": "I4/m", "property": "relaxed structure and formation energy", "method": {"name": "r²SCAN", "program": "dft", "known_error": "On oxides and halides in our tests, it missed measured formation enthalpies by 0.07 eV per atom and volumes by 1% on average. Its competing phases and elements may have used any of our builds. Put on one zero, their energies agreed within 0.13 meV per atom in nine of ten, but about one magnetic run in fifty ended in another state."}, "notes": ["DFT took every step of the relaxation. No distortion of lower symmetry was looked for, except any that an order of spins or orbitals brings, so the crystal may be unstable against one.", "In our tests the cohesive energies of 22 transition metals missed by 0.4 eV per atom on average, and a compound carries its elements' errors in proportion.", "A label such as F1 counts that element's sites, in the structure's order.", "The formation energy is relative to bcc Rb, bcc K, fcc Ag and F₂ molecules.", "Its gap is called direct or indirect in the zone of the magnetic cell, which is twice as large as the crystal's primitive cell and folds its bands.", "r²SCAN can choose the wrong magnetic order, or give one to a crystal that really has none."], "caution": "Some of these results are doubtful; see the notes after them.", "values": {"formation_energy_eV_per_atom": -2.342, "energy_above_hull_meV_per_atom": 0, "cohesive_energy_eV_per_atom": 3.39, "band_gap_eV": 1.52, "gap_is_direct": true, "least_direct_gap_eV": 1.52, "density_g_per_cm3": 3.89, "volume_Å3_per_atom": 18.43, "magnetic_order": "antiferromagnetic", "kind_of_order_is_decided_in_this_method": true, "net_moment_μB_per_formula_unit": 0.0, "dimensions_of_bonding": 3, "is_polar": false, "nearest_neighbours_Å": {"Ag–F": 2.07, "K–F": 2.52, "Rb–F": 2.88}, "neighbours": {"Rb": "12 F (4 at 2.88, 4 at 3.17 and 4 at 3.60 Å) [distorted RbF₁₂ cuboctahedron]", "K": "6 F at 2.52 Å [KF₆ octahedron]", "Ag": "6 F (4 at 2.07 and 2 at 2.08 Å) [AgF₆ octahedron]", "F1": "1 Ag at 2.08 Å, 1 K at 2.52 Å and 4 Rb at 3.17 Å", "F2": "1 Ag at 2.07 Å, 1 K at 2.52 Å and 4 Rb (2 at 2.88 and 2 at 3.60 Å)"}, "shortest_distances_of_other_pairs_Å": {"Rb–K": 3.91, "Rb–Ag": 3.91}, "lowest_mixture_of_other_formulas": [{"formula": "Rb3AgF6", "space_group": "P2_1/c", "share_of_atoms": 0.667, "formation_energy_eV_per_atom": -2.321, "structure_is_from": "Alexandria"}, {"formula": "K3AgF6", "space_group": "P2_1/c", "share_of_atoms": 0.333, "formation_energy_eV_per_atom": -2.34, "structure_is_from": "Alexandria"}], "energy_above_that_mixture_meV_per_atom": -14}, "structure": {"cell": {"a": 6.327, "c": 9.206}, "sites": [["Rb", "4d", 0, 0.5, 0.25], ["K", "2a", 0, 0, 0], ["Ag", "2b", 0, 0, 0.5], ["F", "4e", 0, 0, 0.274], ["F", "8h", 0.2171, 0.3347, 0]], "relaxed_in": "r²SCAN", "before_relaxation": {"source": "a calculated one, made by putting other elements into a structure from the Materials Project or the Crystallography Open Database and relaxing it with the learned potential PET-OMat", "space_group": "I4/m", "cell": {"a": 6.46, "c": 9.337}, "sites": [["Rb", "4d", 0, 0.5, 0.25], ["K", "2a", 0, 0, 0], ["Ag", "2b", 0, 0, 0.5], ["F", "4e", 0, 0, 0.2735], ["F", "8h", 0.217, 0.3367, 0]]}}, "notes_on_the_results": {"notes": ["The hull is built from a list of measured and predicted phases of these elements, in the same method. Most of those were relaxed by a learned potential and then loosely by DFT, which in a few left the potential's cell as it was. Where a further search of such a phase's structure and magnetic order ended lower and lowers the hull, that result counts.", "Started from a learned potential's guess instead, DFT relaxes the crystal into another form, which isn't clearly lower.", "Another structure of this formula, one from our own calculations in space group P2_1/c, lies 1 meV per atom below the crystal, which counts as a tie, and has nearly the same volume.", "Without a U, the gap in r²SCAN of a compound with moments on an open d shell can be several times too narrow."]}, "run_times": {"relaxation_and_ground_state": ["r²SCAN single point, 9 runs: from 7 s (10 atoms, 4×4×4 k-mesh, light settings) to 24 s (10 atoms, 6×6×6 k-mesh, spin-polarised) on 4 vCPUs (Intel Xeon), summing to 2.4 min.", "r²SCAN single point, 2 runs (20 atoms, spin-polarised): 7 s (32 k-points, light settings) and 19 s (108 k-points) on 16 vCPUs (AMD EPYC).", "r²SCAN relaxation, 2 runs (10 atoms, 5 steps): 16 s (3×3×3 k-mesh, spin-polarised) and 19 s (5×5×5 k-mesh) on 4 vCPUs (Intel Xeon).", "r²SCAN relaxation (10 atoms, 4×4×4 k-mesh, spin-polarised, 3 steps): 8 s on 16 vCPUs (AMD EPYC).", "r²SCAN single point with band energies, 2 runs (20 atoms, 108 k-points, spin-polarised): 20 s (bands at 43 k-points) and 31 s (bands at 135 k-points) on 16 vCPUs (AMD EPYC).", "Together these used 35 vCPU-minutes."]}}